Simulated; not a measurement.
{"material": "amorphous WO₃", "defect": "electrons trapped by the film itself, singly and as a closed-shell pair", "method": "These results are calculated by density functional theory, in the hybrid HSE06 unless a key names another functional. The film is modelled by 6 periodic cells, with no surface, which were chosen from 7 for a low energy and a wide gap. First the learned potential PET-MAD-S 1.6 quenched them from the melt at about 70 K/ps, with springs to keep hot anions from pairing. r²SCAN then aged each by keeping whichever of over 100 local disturbances lowered it, and r²SCAN+rVV10 relaxed it to zero stress. Plain r²SCAN then relaxed its atoms once more. Each site is one cell, with the deepest trap that was found in it at each charge. A pair can lie elsewhere than a single carrier, or switch several bonds, so U needn't be one trap's. Our plane-wave PAW DFT code relaxed each charge at fixed volume and spin, first in r²SCAN (500 eV) from distorted starts and from the neighbouring charges' structures, and then in HSE06 (450 eV) from the best of those, at Γ. Spin–orbit coupling and zero-point motion are left out. Charged cells have Kumagai and Oba's correction, and vertical levels that of Gake et al., both in our own code, with the film's dielectric constants from perturbation theory in r²SCAN, at Γ in one to three of its cells.", "known_error": "In our tests, mostly on vacancies, H and main-group guests in oxides and nitrides, a site's thermodynamic level in HSE06 moved by 0.05 eV in VASP at the same structures (root mean square), by 0.2 in a cell four times as large, and by 0.2 with 60% more starts, which moved a mean of six sites by 0.1. Most hardly moved, and a few by 1 eV or more. Those starts moved HSE06's vertical levels by 0.4 eV, and formation energies in both HSE06 and r²SCAN by 0.2, apart from two sites in Si₃N₄. Where we compared them, HSE06's gaps of such cells lay from about 1.5 eV under measured ones (SiO₂ and AlN) to about 1 over (Nb₂O₅), so whether a level near an edge is in a real film's gap isn't settled.", "check_against_measurements": "In HSE06, eleven vertical levels in amorphous oxides were 0.9 eV from measured absorption, photoemission and detrapping energies (root mean square), which misses our bar of 0.6, though an absorption also has the attraction that these leave out. The error in a change was 1.2 eV, against 2.1 for predicting none. HSE06's thermodynamic levels in two silicate glasses failed against redox potentials in melts: under 80% of pairs were in order, and changes were worse than predicting none. A melt compensates each charge and these cells don't, and the errors follow the defect's charge, by about 1 eV for each unit.", "definitions": "A level is the Fermi level at which two relaxed charges are equal in energy, whatever barrier lies between them. A vertical level keeps the atoms of its first charge, and has no attraction between electron and hole. Each method's edges are its own highest filled and lowest empty levels of the same cell with nothing added. They can be tail states, and they and the film's own traps can lie on the miscoordinated atoms that a fast quench leaves. U is the level at which a charge gains an electron less that at which it loses one. A carrier counts as spread if under about half of it lies in a sphere of 15 atoms' volume. So small a cell can't hold a shallow, hydrogen-like state. A state with no unpaired electron is spin-restricted. Each method has its own state of each charge, which is the lowest that it found, except that one with a spread carrier has to be 0.7 eV lower to count. Charges that weren't tried can be lower, as the film itself can trap further carriers. A bond is any contact within 0.45 Å of the covalent radii's sum that no third atom bridges at over 80°. An atom's spin or share is that in its Voronoi cell.", "charges_tried": ["0", "−1", "−2"], "site": "3 of 6", "the_host_cells_atoms_by_number_of_bonds_in_r2scan": {"O": {"1": 17, "2": 60, "3": 4}, "W": {"5": 13, "6": 14}}, "structure_before_relaxing_made_from_the_r2scan_host": {"lattice_angstrom": [[13.076, 2.743, 0.456], [2.852, 10.944, 2.184], [0.395, 2.059, 14.539]], "positions_angstrom": {"O1": [8.55, 12.13, 15.22], "O2": [10.51, 5.98, 4.17], "O3": [5.85, 3.83, 6.12], "O4": [2.91, 10.72, 3.11], "O5": [12.76, 9.62, 3.88], "O6": [4.72, 9.64, 12.73], "O7": [7.08, 9.39, 11.33], "O8": [12.87, 6.83, 3.3], "O9": [10.05, 4.89, 6.62], "O10": [13.39, 7.77, 11.85], "O11": [3.62, 7.99, 7.64], "O12": [4.78, 4.95, 12.53], "O13": [14.14, 7.93, 5.31], "O14": [7.73, 2.81, 4.44], "O15": [4.32, 8.75, 2.22], "O16": [5.36, 11.27, 7.78], "O17": [4.28, 4.92, 7.91], "O18": [10.1, 7.51, 7.58], "O19": [7.68, 4.61, 8.01], "O20": [5.98, 8.4, 14.82], "O21": [10.49, 11.22, 4.57], "O22": [10.87, 10.92, 14.27], "O23": [13.02, 7.49, 15.55], "O24": [7.53, 10.27, 8.55], "O25": [6.2, 11.68, 1.29], "O26": [10.71, 8.49, 5.16], "O27": [15.04, 8.64, 7.47], "O28": [14.76, 5.8, 6.96], "O29": [2.77, 11.97, 0.78], "O30": [8.43, 6.86, 5.55], "O31": [8.42, 12.11, 6.99], "O32": [10.35, 10.4, 7.93], "O33": [9.4, 5.57, 13.91], "O34": [11.16, 7.65, 13.64], "O35": [6.84, 6.98, 10.2], "O36": [11.23, 9.99, 1.83], "O37": [4.05, 6.64, 10.38], "O38": [4.61, 10.13, 0.04], "O39": [5.66, 3.57, 2.86], "O40": [11.34, 9.56, 16.38], "O41": [10.44, 7.19, 16.1], "O42": [0.83, 9.67, 4.92], "O43": [7.0, 10.67, 13.68], "O44": [9.21, 9.17, 3.04], "O45": [5.45, 9.0, 9.21], "O46": [8.83, 9.38, 15.59], "O47": [13.3, 12.42, 14.07], "O48": [3.81, 6.3, 5.14], "O49": [15.44, 7.12, 3.03], "O50": [1.76, 12.27, 4.91], "O51": [2.87, 2.23, 1.25], "O52": [5.73, 6.54, 6.66], "O53": [5.84, 4.56, 9.98], "O54": [6.24, 2.3, 8.39], "O55": [7.56, 7.81, 7.87], "O56": [4.88, 6.03, 2.67], "O57": [3.48, 8.89, 4.68], "O58": [11.6, 9.11, 10.33], "O59": [13.94, 6.94, 9.09], "O60": [14.42, 9.64, 10.0], "O61": [1.92, 9.33, 0.82], "O62": [5.92, 7.24, 12.45], "O63": [7.08, 13.35, 13.02], "O64": [12.45, 8.51, 8.16], "O65": [5.74, 9.25, 6.57], "O66": [8.31, 8.07, 13.43], "O67": [9.14, 8.62, 9.79], "O68": [13.09, 9.58, 13.94], "O69": [2.41, 6.97, 3.1], "O70": [7.97, 9.53, 5.87], "O71": [7.37, 4.7, 1.19], "O72": [2.16, 5.14, 13.46], "O73": [14.06, 10.79, 16.21], "O74": [3.77, 3.1, 4.56], "O75": [3.19, 10.45, 9.34], "O76": [5.96, 7.81, 4.36], "O77": [6.43, 11.79, 5.38], "O78": [2.98, 10.42, 6.64], "O79": [14.33, 4.87, 4.31], "O80": [12.19, 6.49, 6.43], "O81": [4.96, 5.92, 14.9], "W82": [13.32, 8.36, 10.1], "W83": [6.05, 2.9, 4.58], "W84": [6.25, 8.97, 13.02], "W85": [6.11, 3.97, 8.11], "W86": [6.86, 12.35, 14.35], "W87": [5.43, 5.96, 11.06], "W88": [10.3, 6.44, 6.01], "W89": [4.3, 7.65, 3.67], "W90": [3.29, 2.5, -0.5], "W91": [7.25, 8.71, 9.65], "W92": [13.79, 7.16, 7.08], "W93": [2.29, 10.52, 4.94], "W94": [5.59, 4.89, 1.45], "W95": [12.93, 7.74, 13.76], "W96": [9.77, 10.81, 15.77], "W97": [3.7, 6.34, 6.94], "W98": [1.13, 5.73, 3.07], "W99": [10.63, 8.91, 8.68], "W100": [15.82, 5.36, 3.66], "W101": [10.87, 9.71, 3.89], "W102": [6.96, 7.74, 6.19], "W103": [11.5, 5.9, 2.62], "W104": [9.32, 7.13, 14.56], "W105": [7.03, 10.77, 6.8], "W106": [12.69, 11.17, 15.01], "W107": [3.22, 10.26, 1.34], "W108": [4.17, 9.89, 8.09]}}, "gap_in_hse06_ev": 3.6, "gap_in_r2scan_ev": 2.44, "levels": [{"charges": "0/−1", "above_valence_edge_in_hse06_ev": 3.17, "below_conduction_edge_in_hse06_ev": 0.43, "above_valence_edge_in_r2scan_ev": 2.28}, {"charges": "−1/−2", "above_valence_edge_in_hse06_ev": 3.6, "below_conduction_edge_in_hse06_ev": 0.0, "above_valence_edge_in_r2scan_ev": 2.58, "notes_on_hse06": ["Here it lies above the conduction edge, so charge −2 is at best metastable."]}, {"charges": "0/−2", "above_valence_edge_in_hse06_ev": 3.38, "below_conduction_edge_in_hse06_ev": 0.21, "above_valence_edge_in_r2scan_ev": 2.43}], "vertical_levels": [{"from_charge": "−1", "to_charge": "0", "above_valence_edge_in_hse06_ev": 2.51, "below_conduction_edge_in_hse06_ev": 1.08}, {"from_charge": "−2", "to_charge": "−1", "above_valence_edge_in_hse06_ev": 3.11, "below_conduction_edge_in_hse06_ev": 0.49}], "u_by_charge_in_hse06_ev": {"−1": 0.43}, "states_in_hse06": [{"charge": "0", "unpaired_electrons": 0, "lowest_of_the_charges_tried_at_fermi_levels": "below 3.17 eV", "unpaired_electrons_tried_in_either_method": [0], "starts": {"HSE06": 1, "r²SCAN": 3}, "largest_force_ev_per_angstrom": 0.025, "relaxed_positions_of_atoms_that_moved_over_0.15_angstrom": {"O1": [8.61, 12.18, 15.07], "O4": [2.77, 10.65, 3.1], "O9": [10.03, 5.03, 6.7], "O14": [7.75, 2.75, 4.58], "O18": [10.1, 7.68, 7.5], "O19": [7.68, 4.42, 8.05], "O32": [10.42, 10.5, 8.05], "O39": [5.8, 3.67, 2.95], "O44": [9.2, 9.31, 2.95], "O54": [6.11, 2.23, 8.49]}}, {"charge": "−1", "unpaired_electrons": 1, "carriers": "bound", "lowest_of_the_charges_tried_at_fermi_levels": "above 3.17 eV", "correction_included_in_hse06_ev": 0.02, "atoms_with_most_spin": [{"atom": "W88", "spin": 0.51, "bonds": "O at 1.67, O at 1.94, O at 1.97, O at 1.99, O at 1.99, O at 2.22 Å"}, {"atom": "W103", "spin": 0.12, "bonds": "O at 1.78, O at 1.82, O at 1.84, O at 1.95, O at 2.02, O at 2.06 Å"}], "other_minima": [{"uncorrected_energy_over_this_in_hse06_ev": 0.1, "unpaired_electrons": 1}, {"uncorrected_energy_over_this_in_hse06_ev": 0.25, "unpaired_electrons": 1}], "unpaired_electrons_tried_in_either_method": [1], "starts": {"HSE06": 7, "r²SCAN": 8}, "largest_force_ev_per_angstrom": 0.032, "relaxed_positions_of_atoms_that_moved_over_0.15_angstrom": {"O1": [8.6, 12.06, 15.09], "O9": [10.02, 5.05, 6.62], "O15": [4.18, 8.72, 2.16], "O18": [10.1, 7.79, 7.54], "O19": [7.73, 4.47, 8.09], "O21": [10.54, 11.25, 4.39], "O25": [6.33, 11.63, 1.34], "O32": [10.41, 10.57, 8.11], "O46": [9.01, 9.33, 15.42], "O47": [13.46, 12.36, 14.02], "O64": [12.48, 8.67, 8.27], "O80": [12.18, 6.61, 6.54], "W84": [6.17, 9.02, 12.83], "W88": [10.26, 6.59, 6.01], "W89": [4.0, 7.56, 3.54], "W91": [7.29, 8.53, 9.46], "W96": [9.87, 10.82, 15.64], "W98": [0.95, 5.45, 3.12], "W102": [6.81, 7.82, 5.87], "W103": [11.32, 5.79, 2.57], "W106": [12.82, 11.12, 14.94]}}, {"charge": "−2", "unpaired_electrons": 0, "carriers": "bound", "correction_included_in_hse06_ev": 0.08, "trapped_pairs": [{"what": "a pair of electrons", "mainly_on": [{"atom": "W98", "share": 0.19, "bonds": "O at 1.87, O at 1.88, O at 1.88, O at 1.90, O at 1.97, O at 2.02 Å"}, {"atom": "W92", "share": 0.13, "bonds": "O at 1.67, O at 1.87, O at 1.88, O at 1.97, O at 2.17, O at 2.23 Å"}]}], "unpaired_electrons_tried_in_either_method": [0], "starts": {"HSE06": 1, "r²SCAN": 10}, "largest_force_ev_per_angstrom": 0.026, "relaxed_positions_of_atoms_that_moved_over_0.15_angstrom": {"O6": [4.74, 9.52, 12.62], "O9": [9.97, 5.02, 6.68], "O18": [10.09, 7.78, 7.5], "O19": [7.71, 4.41, 8.13], "O21": [10.62, 11.3, 4.48], "O26": [10.66, 8.57, 5.03], "O32": [10.45, 10.57, 8.13], "O37": [4.08, 6.61, 10.53], "O39": [5.74, 3.67, 2.95], "O40": [11.2, 9.56, 16.5], "O44": [9.17, 9.39, 2.97], "O46": [8.72, 9.5, 15.69], "O47": [13.25, 12.37, 13.92], "O54": [6.08, 2.23, 8.47], "O63": [6.94, 13.32, 12.98], "W84": [6.31, 8.97, 12.87], "W89": [4.0, 7.56, 3.59], "W91": [7.31, 8.53, 9.45], "W98": [0.99, 5.53, 2.99], "W102": [6.84, 7.83, 5.85]}}]}